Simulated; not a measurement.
{"step": "SiBr2I* → SiBrI* + Br*", "face": "ZrSi₂(021)", "about": "Part of a network of reactions for the thermal atomic layer deposition of ZrSi2 on itself. The slab was cut from the crystal at rev-vdW-DF2's lattice (a = 3.698, b = 14.789, c = 3.674 Å), and is 8.9 Å thick, with its lowest 56% of atoms held and Si outermost. In rev-vdW-DF2 it had the lowest surface energy, by only 2.8%, of 36 endings of 9 low-index faces that aren't polar, each in its smallest cell, at chemical potentials midway between those of the film's equilibria with its two neighbouring solids. In rev-vdW-DF2's tests of this slab with Cl, CO and an adatom, a finer k-mesh than the energies' moved an energy of adsorption by up to 0.02 eV (1.3%), a wider cell (where the site was the same) by 0.03 eV (2.3%), and more held layers by 0.10 eV (7.1%), where the percentages are of those energies' mean size. By rev-vdW-DF2's static energies this ending would take up more Si even at the film's Si-poor limit, so a lone fragment here binds to a face that would probably be partly covered.", "method": "Plane-wave PAW DFT in our DFT code. rev-vdW-DF2 made the structures and vibrations, from starts that learned potentials proposed, and r²SCAN+rVV10, optB88-vdW and RPBE are single points on those structures. optB88-vdW is close kin to rev-vdW-DF2, so their agreement shows little, and RPBE has no dispersion, so it binds large fragments too weakly. A star marks what is adsorbed. Each fragment is alone in its cell on a clean face, where a film that grows is crowded and rough. Energies are electronic, with no zero-point energy unless they say so. The slab is Zr18Si36, with its lowest 30 atoms held, in a cell of 0.92 nm² by 25 Å, with a dipole correction. Its k-mesh is 2×2 shifted for structures and 3×3 for energies, which are extrapolated from a Gaussian smearing of 0.2 eV. Each energy had a search for lower electronic states. rev-vdW-DF2's also tested for a magnet, and the other methods have spin only where it found one. Wavenumbers are with the slab held still, so by the reduced mass the stretch of a bond to one of its atoms is too low, by up to about half where that atom is much the lighter. Reactants and products are each at their lowest found, and apart, from runs that aren't among those timed here. Atoms count as bonded within 1.22 times the sum of their covalent radii plus 0.1 Å, and hollows of different stacking aren't told apart.", "search": "The learned potential PET-MAD began 18 scans and 40 guesses with the bonds half made, and refined the lowest, which it also tried at 24 other places. Another learned potential climbed from 32 copies of the lowest tops. DFT tried 4 of the lowest paths, and a lower one may exist. Moves between sites and conformers are taken to be faster than the step. One calculator jumped between all these structures, which is the likely cause of any warning on its trajectory's energy.", "known_errors": ["Against 15 barriers of small molecules on Ru, Rh, Ir and NiAl, derived from measurements (three are those of functionals that match molecular beams, one of them RPBE), the mean absolute error was 0.41 eV (46% of the mean size) in rev-vdW-DF2, 0.50 (55%) in r²SCAN+rVV10, 0.35 (39%) in optB88-vdW and 0.16 (18%) in RPBE. On average rev-vdW-DF2 put the 7 from the gas 0.56 eV (77%) too low, the 5 splittings on the surface 0.29 eV (31%) too low and the 3 recombinations 0.28 eV (22%) too high. In rev-vdW-DF2, 29 differences between them of over 0.2 eV (0.87 on average) were 58% off, and 86% had the right sign. So rev-vdW-DF2 missed our pass mark (0.2 eV and 25%, with differences under 50% off and 85% right in sign). RPBE met it. Trends between faces are barely tested. No measured case had a halogen, a precursor or a large ligand, or was on Mo or a silicide.", "A random 162 steps were searched again on PET-MAD alone, about three times as hard and from another seed. In rev-vdW-DF2 its top was over 0.1 eV lower (about 14% of a typical barrier) in 24, and that much higher in 11. Only 10 of the lower ones were converged saddles that lead to the products, and those were at most 0.5 eV lower.", "As a test of the program alone, VASP made r²SCAN+rVV10 single points on the same structures for 1099 steps of smaller fragments without spin. Its barriers differed from our DFT code's by a mean 0.004 eV (0.6% of their mean size), and by at most 0.03."], "outcome": "The top is a saddle that was converged on DFT's forces, with a negative curvature along its mode. DFT relaxations from its two sides gave the structures before and after it. Those could stop at 0.05 eV/Å, so either may be a shelf and no true minimum. The saddle's mode hardly changes the reacting Si–Br distance, so it's mainly another motion, such as a turn, a slide or an approach to the slab.", "top_above_the_reactants_eV": {"rev-vdW-DF2": 0.33, "r²SCAN+rVV10": 0.34, "optB88-vdW": 0.28, "RPBE": 0.24, "range": "0.10 eV, 34% of their mean size (0.06 eV without RPBE)"}, "reaction_energy_eV": {"rev-vdW-DF2": -0.81, "r²SCAN+rVV10": -0.93, "optB88-vdW": -0.8, "RPBE": -0.95, "range": "0.15 eV, 17% of their mean size (0.13 eV without RPBE)", "signs": "agree"}, "rates": {"about": "By transition-state theory, at kT/h over the highest in free energy of the top and the two sides, with no tunnelling, diffusion or count of equivalent paths. Where two fragments meet, a constant is per site, and is to be multiplied by both coverages. The adsorbate's atoms vibrate harmonically on a rigid slab, with imaginary modes and those under 50 cm⁻¹ raised to that, which understates the entropy of what is loosely bound.", "°C": [200, 300, 400], "forward": {"rev-vdW-DF2_zero_point_change_to_the_top_eV": 0.0, "rev-vdW-DF2_prefactor_over_the_top_at_300_°C_per_s": "8.9e+11", "log10_rate_constant_per_s": {"rev-vdW-DF2": [8.4, 9.0, 9.4], "r²SCAN+rVV10": [8.3, 8.9, 9.4], "optB88-vdW": [8.9, 9.4, 9.8], "RPBE": [9.4, 9.8, 10.2], "range": [1.1, 0.9, 0.8], "range_without_RPBE": [0.6, 0.5, 0.4]}}, "backward": {"rev-vdW-DF2_zero_point_change_to_the_top_eV": 0.0, "rev-vdW-DF2_prefactor_over_the_top_at_300_°C_per_s": "1.6e+12", "log10_rate_constant_per_s": {"rev-vdW-DF2": [0.0, 2.1, 3.6], "r²SCAN+rVV10": [-1.4, 1.0, 2.7], "optB88-vdW": [0.6, 2.7, 4.1], "RPBE": [-0.4, 1.8, 3.3], "range": [2.0, 1.7, 1.4], "range_without_RPBE": [2.0, 1.7, 1.4]}}}, "in_rev-vdW-DF2": {"apart": {"SiBr2I*": "Si to 1 Si; Br to 1 Zr; I to 1 Si and 1 Zr", "Br*": "Br to 1 Si and 1 Zr", "SiBrI*": "Si to 2 Si and 1 Zr"}, "along_the_path": {"before": {"eV_against_the_top_on_the_structures_mesh": -0.29, "parting_Si2–Br3_Å": 2.24, "bonded": "Br to 1 Zr; Si to 1 Si"}, "top": {"eV_against_the_top_on_the_structures_mesh": 0.0, "parting_Si2–Br3_Å": 2.34, "bonded": "Br to 1 Zr; Si to 1 Si"}, "after": {"eV_against_the_top_on_the_structures_mesh": -0.72, "parting_Si2–Br3_Å": 3.48, "bonded": "Br to 1 Zr; Si to 1 Si; Br to 1 Si and 1 Zr; I to 1 Zr"}}, "at_the_top": {"bonds_to_the_slab_Å": {"Br1–Zr(s)": [3.11], "Si2–Si(s)": [2.33]}, "own_bonds_Å": {"Br1–Si2": 2.3, "Si2–Br3": 2.34, "Si2–I4": 2.47}, "bader_charge_e": -0.5, "bader_charges_e": {"Br1": -0.63, "Si2": 1.14, "Br3": -0.59, "I4": -0.42}, "work_function_eV": {"clean": 4.95, "with_it": 4.69}, "d_band_centre_of_the_bonded_atoms_when_clean_eV": 1.31, "largest_move_of_a_slab_atom_Å": 0.31, "wavenumbers_cm-1": "10i 27 33 51 59 71 89 93 144 328 354 378", "structure_Å": "Br1 0.00 0.00 2.03; Si2 2.25 0.00 1.58; Br3 2.74 2.25 1.98; I4 3.46 -1.22 3.36; Zr(s) -0.06 0.62 -1.02; Si(s) 2.34 -0.89 -0.56"}}, "run_times": ["a search for a fragment's poses with the learned potential PET-MAD (58 atoms): 394 s on 16 vCPUs (Intel Xeon).", "a search for a step's saddles with the learned potential PET-MAD (58 atoms): 1,201 s on 16 vCPUs (AMD EPYC).", "rev-vdW-DF2 search for a saddle and its ends in our DFT code, with the learned potential PET-MAD choosing the steps, 2 runs (58 atoms): 282 to 561 s each on 16 vCPUs (AMD EPYC, Intel Xeon).", "rev-vdW-DF2 relaxation of a slab in our DFT code (54 atoms): 18 s on 16 vCPUs (AMD EPYC).", "rev-vdW-DF2 single point on a slab in our DFT code, with a search for lower electronic states, 3 runs (54 to 58 atoms): 11 to 146 s each on 16 vCPUs (AMD EPYC, Intel Xeon).", "r²SCAN+rVV10 single point on a slab in our DFT code, with a search for lower electronic states, 2 runs (54 to 58 atoms): 105 to 123 s each on 16 vCPUs (Intel Xeon).", "optB88-vdW single point on a slab in our DFT code, with a search for lower electronic states, 2 runs (54 to 58 atoms): 50 to 77 s each on 16 vCPUs (AMD EPYC, Intel Xeon).", "RPBE single point on a slab in our DFT code, with a search for lower electronic states, 2 runs (54 to 58 atoms): 16 to 29 s each on 16 vCPUs (AMD EPYC).", "searches for saddles and their ends with a learned potential, and not DFT (58 atoms): 31 s on one shared H100.", "rev-vdW-DF2 force constants of an adsorbate by finite differences in our DFT code (58 atoms): 1,486 s on 16 vCPUs (Intel Xeon)."]}